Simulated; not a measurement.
{"formula": "CaZn2Cl6", "space_group": "C2/m", "property": "effective masses", "method": {"name": "r²SCAN+rVV10 without spin–orbit coupling or phonons, as the bare bands' conductivity masses, averaged over each edge's carriers at 300 K", "program": "The DFT code and BoltzTraP2 26.3.1", "known_error": "In our tests against HSE06 with spin–orbit coupling, r²SCAN's mean masses were 8% off for the electrons of 12 semiconductors and 13% off for the holes of nine, which were mostly too light."}, "notes": ["The layers lie in the ab plane.", "A carrier's mass is the harmonic mean over directions.", "The distance to the next band is the least at one k-point, among the states within 0.1 eV of the edge.", "Coordinates of k are in the reciprocal axes of the conventional cell.", "The remaining notes are on the crystal's structure and ground state.", "The gap of a halide in r²SCAN+rVV10 is typically 25 to 35% too narrow, by our tests."], "structure": {"cell": {"a": 12.382, "b": 3.82, "c": 9.94, "beta": 93.44}, "sites": [["Ca", "2a", 0, 0, 0], ["Zn", "4i", 0.2793, 0, 0.2859], ["Cl", "4i", 0.101, 0, 0.2466], ["Cl", "4i", 0.1586, 0, 0.6085], ["Cl", "4i", 0.3606, 0, 0.0785]], "relaxed_in": "r²SCAN+rVV10", "starting_structure": "a calculated one from the Alexandria database"}, "values": {"electron_mass_mₑ": 0.53, "electron_masses_by_direction_mₑ": {"along b": 0.38, "at 14° from [10−1]": 0.57, "along [101]": 0.8}, "electron_mass_within_layers_mₑ": 0.49, "electron_density_of_states_mass_mₑ": 0.54, "effective_density_of_conduction_states_at_300_K_per_cm3": 9.9e+18, "conduction_bottom_at": "Γ", "distance_to_the_next_conduction_band_eV": 0.62, "hole_mass_mₑ": 2.7, "hole_masses_by_direction_mₑ": {"along b": 0.97, "at 2° from [101]": 15, "at 10° from [10−1]": 46}, "hole_mass_within_layers_mₑ": 1.9, "hole_density_of_states_mass_mₑ": 5.1, "effective_density_of_valence_states_at_300_K_per_cm3": 2.9e+20, "valence_top_at": "zone-boundary point k = (1, 0, 0)", "distance_to_the_next_valence_band_eV": 0.02}, "ground_state": {"method": "r²SCAN+rVV10", "program": "dft", "energy_above_hull_meV_per_atom": 44, "magnetic_order": "none"}, "run_times": {"this_property": ["r²SCAN+rVV10 single point with band energies, 5 runs (9 atoms, 40 k-points): from 5 s (bands at 207 k-points) to 15 s (bands at 320 k-points) on 16 vCPUs, summing to 40 s.", "BoltzTraP2, band interpolation and Boltzmann transport (9 atoms, 7 bands, 357 irreducible k-points): 12 s on 4 vCPUs (AMD EPYC).", "Together these used 11 vCPU-minutes."]}}